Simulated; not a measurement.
{"formula": "BaLa2In2Se7", "space_group": "Pbam", "property": "relaxed structure and ground state", "method": {"name": "PBE0", "program": "dft", "in_general": "The crystal is relaxed with density functional theory in a plane-wave PAW code, using PBE0, a hybrid functional with a quarter of exact exchange, with spin. DFT starts from a learned potential's guess (PET-MAD or PET-OMat) where that lies near the starting structure, and from the starting structure too where the guess goes far. A few collinear magnetic orders are tried wherever a moment survives, and the relaxation keeps the starting symmetry unless such an order lowers it. All this is at 0 K, for perfectly ordered crystals, without zero-point energy, spin–orbit coupling, a Hubbard U or long-range dispersion forces. Here r²SCAN relaxes each crystal first and searches its magnetic orders. PBE0 then relaxes it again on a coarser k-mesh, and its energy is corrected to the usual mesh by the change that r²SCAN shows between the two. In HSE06, where we tested it, that leaves an error of about 2 meV per atom in an insulator, and up to 20 in a metal. Where both functionals give a crystal no moments and a gap of over 0.15 eV, and r²SCAN shows that the coarser mesh displaces its structure, that is corrected in the same way.", "caveats": ["PBE0 is meant for wide gaps. In our tests, those that it put under 5 eV were 0.5 eV too wide on average, though ZnO's and AgCl's were a little too narrow."]}, "structure": {"cell": {"a": 12.215, "b": 13.033, "c": 4.208}, "sites": [["Ba", "2a", 0, 0, 0], ["La", "4g", 0.1174, 0.3578, 0], ["In", "4h", 0.2152, 0.6221, 0.5], ["Se", "2d", 0, 0.5, 0.5], ["Se", "4g", 0.1414, 0.7158, 0], ["Se", "4h", 0.0802, 0.1949, 0.5], ["Se", "4h", 0.2126, 0.9361, 0.5]], "relaxed_in": "PBE0", "starting_structure": "a calculated one from the Open Quantum Materials Database", "before_relaxation": {"space_group": "Pbam", "cell": {"a": 12.231, "b": 13.044, "c": 4.237}, "sites": [["Ba", "2a", 0, 0, 0], ["La", "4g", 0.117, 0.3579, 0], ["In", "4h", 0.215, 0.6214, 0.5], ["Se", "2d", 0, 0.5, 0.5], ["Se", "4g", 0.1415, 0.7184, 0], ["Se", "4h", 0.0779, 0.1959, 0.5], ["Se", "4h", 0.2113, 0.9338, 0.5]]}}, "values": {"volume_Å3_per_atom": 27.91, "density_g_per_cm3": 5.94, "formation_energy_eV_per_atom": -1.678, "band_gap_eV": 2.25, "least_direct_gap_eV": 2.25, "magnetic_order": "none"}, "notes_on_the_results": {"notes": ["Relaxed BaLa₂In₂Se₇: space group Pbam, 24 atoms in the primitive cell, 27.91 Å³ per atom, 5.94 g/cm³", "Neighbours: Ba has 10 Se (8 at 3.44 and 2 at 4.09 Å). La has 8 Se at 3.02 to 3.48 Å. In has 5 Se (4 at 2.58 to 2.67 and 1 at 3.07 Å). Se1 has 2 In at 3.07 Å and 4 La at 3.15 Å. Se2 has 2 In at 2.59 Å (108° apart), 2 La at 3.30 and 3.48 Å and 1 Ba at 4.09 Å. Se3 and Se4 have 1 In at 2.58 to 2.67 Å, 2 La at 3.02 to 3.13 Å and 2 Ba at 3.44 Å.", "Formation energy: −1.678 eV per atom, from bcc Ba (space group Im-3m), double hcp La (space group P6_3/mmc), tetragonal In (space group I4/mmm) and trigonal Se (space group P3_121).", "Magnetism: no moments.", "r²SCAN had relaxed the crystal to 28.11 Å³ per atom.", "Band gap (PBE0): 2.25 eV, direct, at Γ. On this structure r²SCAN's gap is 1.27 eV, and direct. PBE0 is meant for wide gaps. In our tests, those that it put under 5 eV were 0.5 eV too wide on average, though ZnO's and AgCl's were a little too narrow."]}, "run_times": {"this_calculation": ["The learned potential PET-MAD, first guess at the structure, which DFT may not use (24 atoms): 11 s on 4 vCPUs (AMD EPYC).", "r²SCAN single point, 2 runs (24 atoms): 22 s (12 k-points) and 30 s (20 k-points, spin-polarised) on 4 vCPUs.", "r²SCAN single point, 2 runs (24 atoms): 12 s (81 k-points) and 35 s (96 k-points) on 16 vCPUs.", "r²SCAN relaxation (24 atoms, 20 k-points, 6 steps): 27 s on 16 vCPUs (AMD EPYC).", "PBE0 relaxation (24 atoms, 12 k-points, 5 steps): 3.0 min on 32 vCPUs (AMD EPYC).", "r²SCAN single point with band energies (24 atoms, 20 k-points, bands at 54 k-points): 26 s on 16 vCPUs (AMD EPYC).", "r²SCAN single point with band energies (24 atoms, 20 k-points, bands at 4 k-points): 20 s on 4 vCPUs (Intel Xeon).", "PBE0 single point with band energies (24 atoms, 24 k-points, bands at 1 k-point): 56 s on 32 vCPUs (AMD EPYC).", "Together these used 2.6 vCPU-hours."]}}